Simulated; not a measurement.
{"formula": "NaCe3GeS7", "space_group": "P6_3", "property": "refractive index and optical absorption", "method": {"name": "r²SCAN by independent particles, moved to HSE06's gap, without excitons, local fields, phonons or spin–orbit coupling", "program": "dft", "known_error": "We have no test on magnets, and in our tests on 54 other crystals with direct gaps over 1.2 eV, it missed the refractive index measured below the gap by 3% on average."}, "notes": ["Spin–orbit coupling, which is left out, splits a partly filled f shell, and may change the gap and this spectrum markedly.", "The onsets share the error of HSE06's gap. We have no test on such magnets, and in our tests on 44 magnetic insulators of 3d metals HSE06 missed the measured gap by 0.7 eV on average.", "Coordinates of k are in the reciprocal axes of the conventional cell.", "The remaining notes are on the crystal's structure and ground state.", "r²SCAN leaves the 4f electron of trivalent Ce at the Fermi level, which can make an insulator a metal. A partly filled 4f shell has several states in r²SCAN, and a calculation can end in one that is up to 0.1 eV per atom above the lowest.", "r²SCAN can choose the wrong magnetic order, or give one to a crystal that really has none."], "caution": "Some of these results are doubtful; see the notes after them.", "structure": {"cell": {"a": 10.347, "c": 5.877}, "sites": [["Na", "2a", 0, 0, 0], ["Ce", "6c", 0.1278, 0.3603, 0.2699], ["Ge", "2b", "1/3", "2/3", 0.8541], ["S", "2b", "1/3", "2/3", 0.4815], ["S", "6c", 0.0907, 0.2562, 0.748], ["S", "6c", 0.1081, 0.587, 0.0053]], "relaxed_in": "r²SCAN", "starting_structure": "a calculated one from the Materials Project"}, "values": {"refractive_index_at_long_wavelengths": 2.3, "electronic_permittivity": 5.29, "refractive_index_at_589_nm": 2.38, "refractive_index_at_589_nm_by_polarisation": {"across c": 2.37, "along c": 2.39}, "birefringence_at_long_wavelengths": 0.021, "birefringence_at_589_nm": 0.028, "abbe_number": 22, "onset_of_direct_absorption_at_1_per_μm_eV": 3.15, "onset_above_band_gap_eV": 0.26, "onset_of_direct_absorption_at_10_per_μm_eV": 4.66, "direct_absorption_at_589_nm_per_μm": 0, "efficiency_of_an_ideal_solar_cell_0.5_μm_thick_by_direct_absorption_percent": 2.2}, "ground_state": {"method": "r²SCAN", "program": "dft", "energy_above_hull_meV_per_atom": 2, "magnetic_order": "ferromagnetic", "kind_of_order_is_decided_in_this_method": false}, "notes_on_the_results": {"notes": ["Every transition is moved up by 2.26 eV, which makes the least direct gap 3.14 eV, as in HSE06. The band gap in HSE06 is 2.89 eV, and without phonons nothing is absorbed between the two.", "The transition across r²SCAN's least direct gap, at a point near k = (0, 0, 0.37), is forbidden or nearly so: its Kane energy 2|p|²/m is under 0.01 eV. The first transition at that point whose mean Kane energy is 1 eV or more lies 2.34 eV higher.", "Up to 10 eV, the mean ε₂, smoothed, has peaks of 0.50 at 3.3 eV, 0.31 at 3.9 eV and 10 at 8.1 eV.", "Sunlight (AM1.5G) offers 2.5 mA/cm² above the band gap of 2.89 eV, of which a film 500 nm thick on a mirror, with no reflection at its front, absorbs 0.9 by direct transitions. With only the radiative loss of a perfect absorber with that gap, a film's efficiency would be 2.2%. That is as uncertain as the absorption near the edge.", "The shift exceeds the gap that it corrects, so the strength of the absorption near the edge is uncertain. Where that absorption is strong, the index is uncertain too, even at long wavelengths. In a magnet one shift for all transitions is crude, and those within an ion's own shell, which colour many such crystals, are missing. r²SCAN misplaces the f levels of Ce, so the transitions from or to them are unreliable.", "The remaining notes are on the crystal's structure and ground state.", "The magnetic order is undecided, since the lowest states are too close to rank with confidence.", "Beside the open 4f shell of trivalent Ce, the gap in r²SCAN usually opens at the 4f levels, and one of this size was typically a third of HSE06's in our tests."]}, "run_times": {"this_property": ["HSE06 single point with band energies (24 atoms, 16 k-points, bands at 3 k-points, spin-polarised): 85 min on 16 vCPUs (AMD EPYC).", "r²SCAN single point with independent-particle optics, 2 runs (24 atoms, 112 k-points, spin-polarised): 18 min (1 k-point for the optics, 107 empty bands) and 67 min (174 empty bands) on 16 vCPUs (AMD EPYC).", "Together these used 45 vCPU-hours."]}}